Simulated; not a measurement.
{"kind": "a ferroelectric domain wall's energy and its barrier to moving", "material": "CuI", "phase": "wurtzite (P6₃mc), whose non-polar parent has flat hexagonal layers. That phase is assumed, and needn't be the stable one, nor switch in practice", "condition": "a bulk crystal strained across its polar axis, by −3% in both directions, with c relaxed, as in a film", "wall": "180° wall on (31-40), an IDB* with a kink every 3½ cells, whose step moves those kinks", "method": "Plane-wave PAW DFT at 0 K, with no applied field and no zero-point energy, in our DFT code, whose builds are named with the runs below. The main method is r²SCAN+rVV10, on whose forces the structures were relaxed. The periodic cell has 140 sites and two walls, and is 34 Å long. Its first two vectors are the single domain's, and its third was free, under that domain's own stress, so that the energies are enthalpies. The two domains were joined at a plane and relaxed, from 3 starts. The learned potential PET-MAD then relaxed 15 shaken or shifted copies of one wall, and DFT tried 3 of the other forms that it found. In these soft halides the lower structures that such a search finds are mostly no single flat wall, as further rows reverse or cations leave their columns, though some are another form of one. So the wall was kept as the plain join relaxed, in every method. The step is a climbing elastic band of 9 images, on which one wall moves by 0.98 Å to its next like place, everywhere at once. PET-MAD relaxed 4 starting paths, and DFT 1 of them, with steps that the potential proposed. All that was done again in r²SCAN and PBEsol, each from its own relaxed crystal. The values in LDA and HSE06 are single points on the main method's structures, stretched to each one's own lattice, which tend to agree better than separate relaxations would. Our DFT code's energies are on a 3×2×1 k-mesh through Γ, where the relaxations had it shifted, at a cutoff of 450 eV (360 in HSE06). Its search for lower electronic states was on for each of those points, which were closed shells, without spin. A real wall moves far more easily, by small nuclei and with the help of heat.", "numerical_checks": "In a few early wurtzites and PbTiO₃, VASP's wall energies and barriers on the same structures lay within 3% of these. In 19 walls a search three times as wide changed no energy by over 0.1%, and lowered no barrier by over 3.4 mJ/m² (7%). In short cells of 17 wurtzites and PbTiO₃ the RPA's wall energies lay 3 to 14% over r²SCAN's, and its barriers within 9%. In AgI, CuI and CuBr its energies were 25 to 290% higher, and its barriers up to 41%. In nine fluorites its energies lay within 3%, but for the Pbca wall's, which were about 10 mJ/m² (35 to 71%) lower, and its barriers were up to 54% higher. In longer cells GaN's values moved by under 1%, and the energy and barrier of PbTiO₃'s 90° wall by 1.5 and 11%.", "series": ["The 180° wall on (31-40), an IDB* with a kink every 3½ cells, whose step moves those kinks, in bulk CuI that is strained across its polar axis, changing the biaxial strain"], "lab_check": "No measured barrier or binding energy was found, nor any directly measured wall energy, so those are unchecked. The main method met five of six marks on walls' structure and gap, which were set beforehand. At GaN's (10-10) wall one domain's Ga layers lie 7.5 pm along c from the other's N layers, against a measured 8 ± 1 (7% less), and the wall expands by 4.7 pm, against 0 ± 4, which is the miss (1.7% of the planes' spacing; Labat et al., doi:10.1021/acsnano.5b03857). That plane is lower than (11-20), as is seen. The gap there is unchanged within 0.4%, where luminescence suggests a fall of 0.55% (arXiv:1607.04036). That met its mark only barely, so small changes of a gap shouldn't be trusted. In GaN with 31% Sc, the steps between facing columns are 2% larger for the metals, and 15% smaller for N, than those imaged in a film that its authors modelled at that share (arXiv:2312.08645).", "doubts": ["Some of these results are doubtful; see the notes after them."], "wall_energy_mJ_per_m2": {"r²SCAN+rVV10": 10.9, "r²SCAN": 20.2, "PBEsol": 13.1, "LDA": 14.3, "HSE06": 67.9}, "lower_structures_that_aren't_counted": "The search, or a dip in a band, lowered the cell by 30 mJ/m² in r²SCAN+rVV10, 23 mJ/m² in r²SCAN and 34 mJ/m² in PBEsol, so the plain join is only metastable there.", "barrier_to_one_step_mJ_per_m2": {"r²SCAN+rVV10": 48.8, "r²SCAN": 43.3, "PBEsol": 52.1, "LDA": 61.8, "HSE06": 29.9}, "frame": "The wall lies in the xy plane, with the domain A above it and B below, and a step moves it upwards, so that B grows. From the non-polar parent, A's cations are shifted against its anions towards +x, and B's towards −x, and at a 90° wall both towards +z as well. A row is a line of atoms along x.", "in_r²SCAN+rVV10": {"single_domain": {"lattice_Å": {"a": 4.084, "c": 7.121}, "tensile_stress_GPa": {"a": -2.7, "c": 0.0}, "change_of_polarisation_as_the_wall_passes_by_Berry_phases_µC_per_cm2": 58.5}, "expansion_across_the_wall_pm": -9, "offset_of_A's_cation_lattice_from_B's_along_x_and_y_pm": [239, -3], "rows_across_the_wall": {"columns": "element, height above the wall (Å), shift along x (Å) from the middle of its three anions in the basal plane and the two along c", "rows": ["Cu -8.0 -1.009", "Cu -7.7 -1.010", "Cu -7.0 -1.008", "Cu -6.7 -1.009", "Cu -6.0 -1.013", "Cu -5.7 -1.008", "Cu -5.1 -1.014", "Cu -4.7 -1.013", "Cu -4.1 -1.013", "Cu -3.8 -1.003", "Cu -3.1 -1.001", "Cu -2.8 -0.998", "Cu -2.1 -1.083", "Cu -1.8 -0.998", "Cu -1.1 -1.085", "Cu -0.8 -1.070", "Cu -0.2 -1.074", "Cu 0.2 1.074", "Cu 0.8 1.070", "Cu 1.1 1.085", "Cu 1.8 0.998", "Cu 2.1 1.083", "Cu 2.8 0.997", "Cu 3.1 1.001", "Cu 3.8 1.003", "Cu 4.1 1.013", "Cu 4.7 1.013", "Cu 5.1 1.014", "Cu 5.7 1.008", "Cu 6.0 1.014", "Cu 6.7 1.008", "Cu 7.0 1.008", "Cu 7.7 1.009", "Cu 8.0 1.008", "Cu 8.7 1.010"]}, "bonds_and_charges": {"about": "An ion's neighbours are the counter-ions within 1.27 times the mean of its three shortest bonds.", "in_a_domain": {"Cu": {"ions_by_number_of_neighbours": {"4": 2}, "shortest_mean_longest_bond_Å": [2.552, 2.562, 2.565], "least_and_most_Bader_charge": [0.36, 0.36]}, "I": {"least_and_most_Bader_charge": [-0.36, -0.36]}}, "within_2.9_Å_of_the_wall": {"Cu": {"ions_by_number_of_neighbours": {"4": 12}, "shortest_mean_longest_bond_Å": [2.553, 2.578, 2.642], "least_and_most_Bader_charge": [0.34, 0.36]}, "I": {"least_and_most_Bader_charge": [-0.36, -0.35]}}, "the_same_at_the_top_of_the_step": {"Cu": {"ions_by_number_of_neighbours": {"3": 1, "4": 11}, "shortest_mean_longest_bond_Å": [2.469, 2.571, 2.65], "least_and_most_Bader_charge": [0.34, 0.36]}, "I": {"least_and_most_Bader_charge": [-0.41, -0.33]}}}, "step": {"wall's_area_in_the_cell_Å2": 104.9, "images'_energies_meV": [0, 57, 242, 322, 115, -90, 116, 322, 240, 54, 0], "share_of_the_step's_dipole_by_formal_charges": [0.0, 0.03, 0.12, 0.22, 0.39, 0.5, 0.61, 0.78, 0.88, 0.98, 1.0], "furthest_move": "Cu, by 2.31 Å", "order": "The cell's 2 moving rows go one after another."}}, "in_r²SCAN": {"lattice_Å": {"a": 4.116, "c": 7.155}, "tensile_stress_GPa": {"a": -2.6, "c": 0.0}, "change_of_polarisation_as_the_wall_passes_by_Berry_phases_µC_per_cm2": 57.2}, "in_PBEsol": {"lattice_Å": {"a": 4.062, "c": 7.064}, "tensile_stress_GPa": {"a": -2.8, "c": 0.0}, "change_of_polarisation_as_the_wall_passes_by_Berry_phases_µC_per_cm2": 58.6}, "band_edges": {"about": "On the k-mesh, with the potentials lined up in the middles of the domains.", "r²SCAN+rVV10": {"gap_of_a_single_domain_eV": 1.719, "gap_of_the_cell_with_walls_eV": 1.658, "shifts_of_its_valence_and_conduction_edges_eV": [-0.03, -0.09]}, "HSE06": {"gap_of_a_single_domain_eV": 2.611, "gap_of_the_cell_with_walls_eV": 2.538, "shifts_of_its_valence_and_conduction_edges_eV": [-0.03, -0.1]}}, "structure_in_r²SCAN+rVV10": {"about": "The atoms within 5.5 Å of the plane where the domains were joined, in Å.", "cell": [[7.121, 0.0, 0.0], [0.0, 14.726, 0.0], [-0.001, 8.445, 34.161]], "atoms": ["Cu 2.267 -1.248 -5.019", "I -0.283 -1.241 -5.016", "Cu -1.289 7.270 -4.705", "I 3.282 7.252 -4.702", "Cu 2.269 9.513 -4.030", "I -0.282 9.527 -4.028", "Cu -1.271 3.336 -3.735", "I 3.299 3.274 -3.743", "Cu 2.294 5.524 -3.078", "I -0.258 5.579 -3.072", "Cu -1.274 -0.672 -2.713", "I 3.292 -0.686 -2.736", "Cu 2.273 1.587 -2.084", "I -0.284 1.606 -2.113", "Cu -1.271 10.065 -1.714", "I 3.295 10.071 -1.746", "Cu 2.274 12.343 -1.082", "I -0.279 12.342 -1.099", "Cu -1.269 6.060 -0.749", "I 3.289 6.116 -0.788", "Cu 2.289 8.386 -0.069", "I -0.269 8.350 -0.107", "Cu 1.076 2.131 0.064", "I 3.634 2.168 0.104", "Cu 4.634 4.458 0.742", "I 0.077 4.403 0.782", "Cu 1.091 12.901 1.083", "I 3.644 12.902 1.099", "Cu 4.636 0.454 1.712", "I 0.071 0.448 1.743", "Cu 1.093 8.932 2.080", "I 3.650 8.913 2.108", "Cu 4.640 11.190 2.713", "I 0.073 11.203 2.737", "Cu 1.072 4.995 3.071", "I 3.624 4.940 3.066", "Cu 4.637 7.183 3.729", "I 0.067 7.245 3.737", "Cu 1.096 1.003 4.029", "I 3.648 0.990 4.027", "Cu 4.654 3.249 4.699", "I 0.084 3.266 4.694", "Cu 1.099 11.763 5.020", "I 3.649 11.757 5.017"]}, "notes_on_the_results": {"doubts": ["The values are those of the plain join, though the search found a lower structure in at least one functional.", "In r²SCAN+rVV10: The band passes a form that lies at least 90 meV below both its ends (22% of its height), which the values leave out.", "In r²SCAN: The band passes a form that lies at least 69 meV below both its ends (19% of its height), which the values leave out.", "In PBEsol: The band passes a form that lies at least 105 meV below both its ends (24% of its height), which the values leave out.", "A barrier is its band's top over that join, and the images can step over a well. "]}, "run_times": ["r²SCAN+rVV10 relaxation of the unit cell in our DFT code, with starts or steps proposed by the learned potential PET-MAD, and its Berry phases, 2 runs (4 atoms): 41 to 233 s each on 8 vCPUs (AMD EPYC, Intel Xeon).", "r²SCAN+rVV10 relaxations and elastic bands of a clean wall in our DFT code, with starts or steps proposed by the learned potential PET-MAD, 2 runs (140 atoms): 3,811 to 6,151 s each on 16 vCPUs (AMD EPYC, Intel Xeon 6975P-C).", "r²SCAN+rVV10 single points in our DFT code, with a search for lower electronic states (140 atoms): 1,090 s on 16 vCPUs (Intel Xeon 6975P-C).", "LDA relaxation of the unit cell in our DFT code, with starts or steps proposed by the learned potential PET-MAD, and its Berry phases, 2 runs (4 atoms): 45 to 68 s each on 8 vCPUs (AMD EPYC).", "LDA single points in our DFT code, with a search for lower electronic states (140 atoms): 311 s on 16 vCPUs (Intel Xeon 6975P-C).", "HSE06 relaxation of the unit cell in our DFT code, with starts or steps proposed by the learned potential PET-MAD, 2 runs (4 atoms): 33 to 43 s each on 8 vCPUs (AMD EPYC).", "HSE06 single points in our DFT code, with a search for lower electronic states (140 atoms): 128 s on one H100.", "r²SCAN relaxation of the unit cell in our DFT code, with starts or steps proposed by the learned potential PET-MAD, and its Berry phases, 2 runs (4 atoms): 56 to 236 s each on 8 vCPUs (AMD EPYC, Intel Xeon).", "r²SCAN relaxations and elastic bands of a clean wall in our DFT code, with starts or steps proposed by the learned potential PET-MAD, 2 runs (140 atoms): 3,320 to 7,932 s each on 16 vCPUs (AMD EPYC, Intel Xeon).", "r²SCAN single points in our DFT code, with a search for lower electronic states (140 atoms): 1,589 s on 16 vCPUs (Intel Xeon Platinum 8488C).", "PBEsol relaxation of the unit cell in our DFT code, with starts or steps proposed by the learned potential PET-MAD, and its Berry phases, 2 runs (4 atoms): 56 to 235 s each on 8 vCPUs (AMD EPYC, Intel Xeon).", "PBEsol relaxations and elastic bands of a clean wall in our DFT code, with starts or steps proposed by the learned potential PET-MAD, 2 runs (140 atoms): 2,250 to 7,938 s each on 16 vCPUs (AMD EPYC).", "PBEsol single points in our DFT code, with a search for lower electronic states (140 atoms): 362 s on 16 vCPUs (Intel Xeon 6975P-C)."]}